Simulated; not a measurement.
{"formula": "ZrSn2", "space_group": "Fddd", "property": "Mössbauer parameters", "of": {"nucleus": "119Sn"}, "method": {"name": "r²SCAN", "program": "dft", "known_error": "In our tests its isomer shifts missed 27 measured ones by 0.12 mm/s on average, and its splittings were typically a quarter off, and too large for tin(II)."}, "notes": ["The parameters are for atoms at rest. The splitting has the sign of eQVzz, for the excited nucleus's tabulated quadrupole moment Q of −132 mb (Stone, IAEA, INDC(NDS)-0833, 2021).", "The isomer shift is against CaSnO₃ or SnO₂, from the density at the nucleus by a straight line that is fitted to measured shifts. How well it ranks similar crystals hasn't been tested.", "Spin–orbit coupling is left out, which can move the gradients at and beside Sn. In our tests it moved some heavy elements' by next to nothing, and Bi's in Bi₂Se₃ by over half."], "caution": "The crystal's structure or ground state is in some doubt; see the notes after the results.", "structure": {"origin_choice": 2, "cell": {"a": 5.686, "b": 9.666, "c": 9.954}, "sites": [["Zr", "8a", 0.125, 0.125, 0.125], ["Sn", "16f", 0.125, 0.456, 0.125]], "relaxed_in": "r²SCAN", "starting_structure": "a calculated one from the Materials Project"}, "values": {"sites": {"Sn": {"isomer_shift_mm_per_s": 2.02, "quadrupole_splitting_mm_per_s": 1.36, "Vzz_1e21_V_per_m2": -15.6, "asymmetry": 0.57, "Vzz_axis": "at 17° to its shortest bond (to Zr)"}}}, "ground_state": {"method": "r²SCAN", "program": "dft", "energy_above_hull_meV_per_atom": 0, "magnetic_order": "none"}, "notes_on_the_results": {"notes": ["By Löwdin's projections, Sn's valence shell holds 1.40 s and 2.72 p electrons, of which the p orbital along the axis of Vzz holds 1.01 electrons, and the two across it 0.85 each on average. These counts move charge from anions to cations, so they compare only between sites with like neighbours, and to about 0.03 electron. So small an imbalance says little about the gradient. In a few test crystals an s electron was worth about +3.6 mm/s of shift, and a p electron −0.4.", "The remaining notes are on the crystal's structure and ground state.", "Learned potentials relaxed some other structures of this formula and put them higher, and DFT didn't calculate them, so one may still be lower."]}, "run_times": {"this_property": ["r²SCAN single point with electric field gradients (6 atoms, 2,880 k-points): 7 s on 16 vCPUs (AMD EPYC).", "r²SCAN single point with electric field gradients (6 atoms, 1,372 k-points): 14 s on 4 vCPUs (AMD EPYC).", "r²SCAN single point (6 atoms, 9×9×9 k-mesh): 10 s on 4 vCPUs (AMD EPYC).", "Together these used 3.5 vCPU-minutes."]}}